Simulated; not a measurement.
{"formula": "Bi7O5F11", "space_group": "C2", "property": "relaxed structure and ground state", "method": {"name": "PBEsol", "program": "VASP 6.6.1", "in_general": "The crystal is relaxed with density functional theory in VASP, a plane-wave PAW code, using PBEsol, a GGA functional, with spin. DFT starts from a learned potential's guess (PET-MAD or PET-OMat) where that lies near the starting structure, and from the starting structure too where the guess goes far. A few collinear magnetic orders are tried wherever a moment survives, and the relaxation keeps the starting symmetry unless such an order lowers it. All this is at 0 K, for perfectly ordered crystals, without zero-point energy, spin–orbit coupling, a Hubbard U or long-range dispersion forces. VASP gives the energies, forces and stresses, and our own optimiser moves the atoms and the cell, with the stress corrected for the finite cutoff.", "caveats": ["Spin–orbit coupling, which is left out, may narrow this gap. In our tests on 266 insulators with bismuth, pooled over methods from PBE and r²SCAN to hybrids and G₀W₀, it took 0.45 eV off the gap in the median, and up to 1.7."]}, "values": {"volume_Å3_per_atom": 14.8, "density_g_per_cm3": 8.55, "formation_energy_eV_per_atom": -2.065, "band_gap_eV": 3.92, "least_direct_gap_eV": 3.92, "magnetic_order": "none"}, "structure": {"cell": {"a": 13.431, "b": 5.556, "c": 9.166, "beta": 95.73}, "sites": [["Bi", "2a", 0, 0, 0], ["Bi", "4c", 0.0692, 0.6048, 0.7113], ["Bi", "4c", 0.1268, 0.021, 0.4216], ["Bi", "4c", 0.1932, 0.5932, 0.1389], ["O", "2b", 0, 0.807, 0.5], ["O", "4c", 0.059, 0.8214, 0.2247], ["O", "4c", 0.1078, 0.7294, 0.9478], ["F", "2b", 0, 0.3002, 0.5], ["F", "4c", 0.0596, 0.3296, 0.2183], ["F", "4c", 0.1444, 0.9671, 0.6904], ["F", "4c", 0.1766, 0.2415, 0.9824], ["F", "4c", 0.1907, 0.6546, 0.4649], ["F", "4c", 0.2477, 0.9622, 0.2452]], "relaxed_in": "PBEsol", "starting_structure": "a measured one from the Crystallography Open Database", "before_relaxation": {"space_group": "C2", "cell": {"a": 13.524, "b": 5.529, "c": 9.189, "beta": 96.17}, "sites": [["Bi", "2a", 0, 0, 0], ["Bi", "4c", 0.0689, 0.6034, 0.7129], ["Bi", "4c", 0.1258, 0.0182, 0.4208], ["Bi", "4c", 0.1939, 0.5904, 0.1396], ["O", "2b", 0, 0.7394, 0.5], ["O", "4c", 0.076, 0.8084, 0.23], ["O", "4c", 0.101, 0.7234, 0.958], ["F", "2b", 0, 0.3204, 0.5], ["F", "4c", 0.053, 0.3134, 0.215], ["F", "4c", 0.141, 0.9934, 0.703], ["F", "4c", 0.181, 0.2354, 0.983], ["F", "4c", 0.195, 0.6744, 0.446], ["F", "4c", 0.245, 0.9864, 0.233]]}}, "measured": ["Measured at 293 K: a = 13.524 Å, b = 5.529 Å, c = 9.189 Å and β = 96.17° (European Journal of Solid State and Inorganic Chemistry 31, 943, 1994; COD 6000685). The relaxed volume is 0.4% smaller. In the measured cell, the relaxed fractional coordinates put the farthest atom 0.37 Å from its measured place. One F atom's nearest neighbours in the measured crystal include O at 2.32 Å, and in the relaxed one those two lie 2.82 Å apart."], "notes_on_the_results": {"notes": ["Relaxed Bi₇O₅F₁₁: space group C2, 23 atoms in the primitive cell, 14.80 Å³ per atom, 8.55 g/cm³", "Neighbours: Bi1 has 4 O (2 at 2.17 and 2 at 2.35 Å) and 4 F (2 at 2.74 and 2 at 2.77 Å). Bi2 has 3 O (1 at 2.23, 1 at 2.29 and 1 at 2.35 Å) and 5 F at 2.27 to 2.93 Å [1 more F at 3.41 Å]. Bi3 has 6 F at 2.23 to 2.67 Å and 2 O at 2.23 and 2.25 Å. Bi4 has 2 O at 2.13 and 2.40 Å and 5 F at 2.31 to 2.65 Å [1 more F at 3.01 Å]. O1 and O2 have 4 Bi at 2.23 to 2.40 Å. O3 has 3 Bi (1 at 2.13, 1 at 2.17 and 1 at 2.29 Å). F1 and F2 have 4 Bi at 2.44 to 2.77 Å. F3 and F6 have 3 Bi at 2.27 to 2.65 Å. F4 has 3 Bi (1 at 2.31, 1 at 2.42 and 1 at 2.74 Å, the nearest two 123° apart). F5 has 4 Bi (1 at 2.23 and 3 at 2.67 to 3.01 Å). The shortest Bi–Bi distance is 3.58 Å.", "DFT ends in this structure both from the starting structure and from a learned potential's guess.", "Formation energy: −2.065 eV per atom, from rhombohedral Bi (space group R-3m), O₂ molecules and F₂ molecules.", "Magnetism: no moments survive from a start with parallel spins.", "Band gap (PBEsol): 3.92 eV, direct, at the zone-boundary point k = (1, 0, 0). The valence bands are as high at a point near k = (0, 0.33, 0.5), to within 0.01 eV. Spin–orbit coupling, which is left out, may narrow this gap. In our tests on 266 insulators with bismuth, pooled over methods from PBE and r²SCAN to hybrids and G₀W₀, it took 0.45 eV off the gap in the median, and up to 1.7. Here k is in the reciprocal axes of the conventional cell."]}, "run_times": {"this_calculation": ["The learned potential PET-MAD, first guess at the structure, which DFT may not use (23 atoms): 12 s on 4 vCPUs (AMD EPYC).", "VASP, PBEsol single point, 3 runs (23 atoms): from 55 s (16 k-points, spin-polarised, light settings) to 3.0 min (72 k-points) on 32 vCPUs (AMD EPYC), summing to 5.3 min.", "The learned potential PET-OMat, finite-difference Hessian to precondition DFT's relaxation, 2 runs (23 atoms): 13 to 14 s each on 4 vCPUs (AMD EPYC).", "VASP, PBEsol relaxation, 2 runs (23 atoms): 2.3 min (16 k-points, 3 steps) and 4.5 min (12 k-points, 10 steps) on 32 vCPUs.", "VASP, PBEsol single point with band energies (23 atoms, 30 k-points, bands at 141 k-points): 8.2 min on 32 vCPUs (AMD EPYC).", "Together these used 11 vCPU-hours."]}}